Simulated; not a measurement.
{"formula": "Co2RhIr2", "space_group": "P-3m1", "property": "electric field gradients and quadrupole couplings", "method": {"name": "r²SCAN", "program": "dft", "known_error": "These runs use the DFT code's usual PAW data, as the ground state did."}, "notes": ["The gradients are for atoms at rest. Vzz is the tensor's principal value of largest size. A coupling is the size of eQVzz/h, for the isotope's tabulated quadrupole moment Q (Stone, IAEA, INDC(NDS)-0833, 2021).", "Spin–orbit coupling is left out, which can move the gradients at and beside Ir. In our tests it moved some heavy elements' by next to nothing, and Bi's in Bi₂Se₃ by over half.", "The gradients are those of the magnetic state, whose order, uneven filling of the orbitals or slight distortion can give a site a gradient or an asymmetry that the structure's symmetry forbids. Where it makes a site's atoms differ, the largest is given. An NQR line leaves out the hyperfine field of that order, which would split it.", "The remaining notes are on the crystal's structure and ground state.", "r²SCAN puts the magnetic metals Cr, Fe and Co too low in energy beside many of their compounds, so one that has been made can seem unstable, most of all where that element is among its competing phases.", "r²SCAN can give a metal moments that are too large, or that the real one lacks, and can choose the wrong order."], "caution": "Some of these results are doubtful; see the notes after them.", "structure": {"cell": {"a": 2.662, "c": 10.546}, "sites": [["Co", "2d", "1/3", "2/3", 0.4109], ["Rh", "1a", 0, 0, 0], ["Ir", "2d", "1/3", "2/3", 0.7872]], "relaxed_in": "r²SCAN", "starting_structure": "a calculated one from the Alexandria database"}, "values": {"sites": {"Co": {"Vzz_1e21_V_per_m2": -2.48, "asymmetry": 0.0, "isotope": "59Co", "quadrupole_coupling_size_MHz": 25.2, "highest_NQR_line_MHz": 5.4}, "Rh": {"Vzz_1e21_V_per_m2": 0.22, "asymmetry": 0.0}, "Ir": {"Vzz_1e21_V_per_m2": 3.76, "asymmetry": 0.0, "Vzz_axis": "along c", "isotope": "191Ir", "quadrupole_coupling_size_MHz": 74.3, "highest_NQR_line_MHz": 37.1}}}, "ground_state": {"method": "r²SCAN", "program": "dft", "energy_above_hull_meV_per_atom": 45, "magnetic_order": "ferromagnetic", "kind_of_order_is_decided_in_this_method": false}, "notes_on_the_results": {"notes": ["By Löwdin's projections in the DFT code, Ir's d orbitals hold 7.92 electrons, and dxy + dx²−y² − (dxz + dyz)/2 − dz² is −0.16, with z along the axis of Vzz. These counts move charge from anions to cations, so they compare only between sites with like neighbours, and to about 0.03 electron. A positive imbalance makes Vzz more positive, but uneven p orbitals, which aren't counted, often outweigh it.", "The gradient at Ir is less sure than the known error says.", "At Co and Rh, a coarser mesh of k-points may change the gradient by up to a quarter, or by 0.04 × 10²¹ V/m² where it is small.", "The remaining notes are on the crystal's structure and ground state.", "The magnetic order is undecided, since the lowest states are too close to rank with confidence."]}, "run_times": {"this_property": ["r²SCAN single point with electric field gradients (5 atoms, 7,688 k-points, spin-polarised): 90 s on 16 vCPUs (Intel Xeon).", "r²SCAN single point with electric field gradients on a coarser k-mesh as a check (5 atoms, 3,042 k-points, spin-polarised): 3.1 min on 4 vCPUs (Intel Xeon).", "r²SCAN single point (5 atoms, 1,800 k-points, spin-polarised): 61 s on 4 vCPUs (AMD EPYC).", "Together these used 41 vCPU-minutes."]}}